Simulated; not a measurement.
{"formula": "KCu(HSeO3)2Cl", "space_group": "P2/c", "property": "magnetic ground state among collinear orders", "method": {"name": "r²SCAN", "program": "dft", "known_error": "On insulators without a U in our tests, it told rightly whether a magnet has a net moment or is an antiferromagnet in 124 of 135, missed measured ordered moments by 0.4 μB on average, and gave an order to 9 of 22 that really have none. Its competing phases and elements may have used any of our builds. Put on one zero, their energies agreed within 0.13 meV per atom in nine of ten, but about one magnetic run in fifty ended in another state."}, "notes": ["The moments are spins alone, and a site's is that within a sphere whose radius is about 0.4 of its atom's shortest bond.", "A label such as O2 counts that element's sites, in the structure's order."], "caution": "Some of these results are doubtful; see the notes after them.", "structure": {"cell": {"a": 6.235, "b": 5.892, "c": 10.496, "beta": 100.73}, "sites": [["K", "2e", 0, 0.1614, 0.25], ["Cu", "2f", 0.5, 0.5007, 0.25], ["H", "4g", 0.072, 0.3371, 0.5941], ["Se", "4g", 0.2977, 0.303, 0.981], ["Cl", "2f", 0.5, 0.9452, 0.25], ["O", "4g", 0.0333, 0.2067, 0.916], ["O", "4g", 0.238, 0.4441, 0.1128], ["O", "4g", 0.317, 0.4719, 0.3818]], "relaxed_in": "r²SCAN", "starting_structure": "a calculated one from the Open Quantum Materials Database"}, "values": {"magnetic_order": "antiferromagnetic", "kind_of_order_is_decided_in_this_method": true, "net_moment_μB_per_formula_unit": 0.0, "site_moments_μB": {"Cu": [0.69, -0.69], "O2": [0.05, -0.05], "O3": [0.07, -0.07]}, "list_of_orders": [{"order": "spins opposed in all of the Cu–Cu pairs at 5.25 Å, none at 5.89 Å and all at 6.24 Å", "energy_meV_per_magnetic_atom": -5.8}, {"order": "spins opposed in all of the Cu–Cu pairs at 5.25 Å, all at 5.89 Å and all at 6.24 Å", "energy_meV_per_magnetic_atom": -5.7}, {"order": "the ground state's order (spins opposed in all of the Cu–Cu pairs at 5.25 Å, none at 5.89 Å and none at 6.24 Å)", "energy_meV_per_magnetic_atom": -5.6}, {"order": "spins opposed in all of the Cu–Cu pairs at 5.25 Å, all at 5.89 Å and none at 6.24 Å", "energy_meV_per_magnetic_atom": -5.5}, {"order": "parallel spins", "energy_meV_per_magnetic_atom": 0}]}, "ground_state": {"method": "r²SCAN", "program": "dft", "energy_above_hull_meV_per_atom": 0}, "notes_on_the_results": {"notes": ["By their coarse meshes of k-points, the list's energies can be several meV off.", "Spins are opposed in all of the Cu–Cu pairs at 5.25 Å and in none at 5.89 Å. The spins form alternating (001) layers, 5.2 Å apart.", "This is the lowest state found from 13 collinear starts. The list's distances and energies, per Cu, are from rougher runs with fewer k-points, on the structure relaxed from parallel spins. With the full k-points, and relaxed only where that promised a gain, this state lies 5.6 meV per Cu below parallel spins. Relaxing this order promised next to no gain, so its structure is the one to which the parallel start relaxed. The order that is lowest in the list has no final run to set against this one, so the pattern of the opposed spins is in doubt. The list leaves out further states, from −3.0 up.", "Without a U, the gap in r²SCAN of a compound with moments on an open d shell can be several times too narrow."]}}